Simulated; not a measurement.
{"formula": "Pt2RhSn", "space_group": "P4/mmm", "property": "electric field gradients and quadrupole couplings", "method": {"name": "r²SCAN", "program": "our DFT code", "known_error": "These runs use's own PAW data, which differ from the ground state's."}, "notes": ["The gradients are for atoms at rest. Vzz is the tensor's principal value of largest size.", "Spin–orbit coupling is left out, which can move the gradients at and beside Pt and Sn. In our tests it moved some heavy elements' by next to nothing, and Bi's in Bi₂Se₃ by over half.", "We haven't compared a gradient at Pt with measurement, so the known error doesn't cover it."], "caution": "Some of these results are doubtful; see the notes after them.", "values": {"sites": {"Pt": {"Vzz_1e21_V_per_m2": -15.2, "asymmetry": 0.03, "Vzz_axis": "at right angles to c"}, "Rh": {"Vzz_1e21_V_per_m2": -4.51, "asymmetry": 0.0}, "Sn": {"Vzz_1e21_V_per_m2": 3.75, "asymmetry": 0.0}}}, "structure": {"cell": {"a": 3.953, "c": 4.057}, "sites": [["Pt", "2e", 0, 0.5, 0.5], ["Rh", "1a", 0, 0, 0], ["Sn", "1c", 0.5, 0.5, 0]], "relaxed_in": "r²SCAN", "starting_structure": "a calculated one from the Open Quantum Materials Database"}, "ground_state": {"method": "r²SCAN", "program": "our DFT code", "energy_above_hull_meV_per_atom": 0, "magnetic_order": "none"}, "repeats": [{"of": "a calculation of field gradients", "report": ["Electric field gradients at Pt, by VASP in r²SCAN, for the crystal at rest. Vzz is the tensor's principal value of largest size, in 10²¹ V/m², and η its asymmetry. Every atom is held where it was in our DFT code's calculation of the field gradients.", "Pt: Vzz = −17.9 at right angles to c and η = 0.06.", "Among this site's atoms, Vzz lies along 2 different directions.", "Vzz at other sites: Rh −4.70, Sn +3.51.", "Spin–orbit coupling is left out, which can move the gradients at and beside Pt and Sn.", "The number of sites follows from the structure, which the repeat holds, so it isn't checked.", "In our repeats of about 150 crystals, VASP's gradients of over 10²¹ V/m² at Os to Hg differed in size from those of our DFT code by a median 19%, and were the larger four times in five."]}], "notes_on_the_results": {"notes": ["Among the atoms of Pt, Vzz lies along 2 different directions.", "By Löwdin's projections in our DFT code, Pt's d orbitals hold 8.98 electrons, and dxy + dx²−y² − (dxz + dyz)/2 − dz² is +0.04, with z along the axis of Vzz. These counts move charge from anions to cations, so they compare only between sites with like neighbours, and to about 0.03 electron. A positive imbalance makes Vzz more positive, but uneven p orbitals, which aren't counted, often outweigh it.", "The gradient at Pt is what is left of large parts that cancel.", "At Rh and Sn, a coarser mesh of k-points may change the gradient by up to a quarter, or by 0.04 × 10²¹ V/m² where it is small."]}, "run_times": {"this_property": ["Our DFT code, r²SCAN single point with electric field gradients (4 atoms, 15,200 k-points): 74 s on 4 vCPUs (Intel Xeon).", "Our DFT code, r²SCAN single point with electric field gradients on a coarser k-mesh as a check (4 atoms, 6,300 k-points): 90 s on 4 vCPUs (Intel Xeon).", "Our DFT code, r²SCAN single point (4 atoms, 3,168 k-points): 25 s on 4 vCPUs (AMD EPYC).", "Together these used 13 vCPU-minutes."]}}